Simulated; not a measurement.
{"formula": "RbBr", "space_group": "Fm-3m", "property": "the optical frequencies, with the atoms that move in each", "method": {"name": "lattice dynamics at Γ, starting from the crystal as relaxed in rVV10", "program": "VASP 6.6.1", "run_in": "rVV10", "as_run": ["VASP calculated the vibrations at Γ from displacements in rVV10, for the relaxed crystal."], "in_general": "The harmonic frequencies at the zone centre of the primitive cell are calculated in the ground state's own method and magnetic order, for a metal or an insulator. They leave out the longitudinal shift, anharmonicity and the rest of the zone, so they can't show that a crystal is stable. Against 15 or more crystals' measurements, r²SCAN's and HSE06's highest frequency was typically 2 or 3% off, more if soft. Our DFT code gives the force constants, or VASP the forces on displaced atoms, from which our own scripts take them. The scripts impose the crystal's symmetry and the acoustic sum rule, and find the modes."}, "notes": ["VASP calculated the vibrations at Γ from displacements in rVV10, for the relaxed crystal."], "values": {"lowest_optical_vibration_at_Γ_in_cm⁻¹": 96, "highest_vibration_at_Γ_without_the_longitudinal_shift_in_cm⁻¹": 96}, "structure": {"cell": {"a": 6.861}, "sites": [["Rb", "4a", 0, 0, 0], ["Br", "4b", 0.5, 0.5, 0.5]], "relaxed_in": "rVV10", "starting_structure": "a measured one from the Crystallography Open Database"}, "notes_on_the_results": {"notes": ["Optical vibrations at Γ in cm⁻¹: 96 (×3). Its kinetic energy is 52% Br and 48% Rb. In a polar crystal these are the transverse frequencies.", "Each element's frequency in cm⁻¹, if one of its atoms moved in every primitive cell, all in step, with the other atoms held, as a root mean square over sites and directions: Rb 67 and Br 69. The root mean square of all the frequencies at Γ, with the three acoustic ones as zero, is 68 cm⁻¹."]}, "run_times": {"this_calculation": ["VASP, rVV10 forces in one displaced cell for Γ phonons, 2 runs (2 atoms, 5×5×5 k-mesh): 33 to 34 s each on 16 vCPUs (AMD EPYC)."]}}